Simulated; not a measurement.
{"formula": "Cu3InCr8S16", "space_group": "R3m", "property": "electric field gradients and quadrupole couplings", "method": {"name": "r²SCAN", "program": "dft", "known_error": "In our tests on 74 crystals, none a known magnet or with a U, 83 quadrupole couplings lay typically 10% from the measured ones, but small ones can be far off, and in four salts with nearly degenerate d orbitals Fe's Mössbauer splittings were mostly 1.6 to 3 times too large."}, "notes": ["The gradients are for atoms at rest. Vzz is the tensor's principal value of largest size. A coupling is the size of eQVzz/h, for the isotope's tabulated quadrupole moment Q (Stone, IAEA, INDC(NDS)-0833, 2021). A site's number counts its element's sites in the structure's order.", "Spin–orbit coupling is left out, which can move the gradients at and beside In. In our tests it moved some heavy elements' by next to nothing, and Bi's in Bi₂Se₃ by over half.", "The gradients are those of the magnetic state, whose order, uneven filling of the orbitals or slight distortion can give a site a gradient or an asymmetry that the structure's symmetry forbids. Where it makes a site's atoms differ, the largest is given. An NQR line leaves out the hyperfine field of that order, which would split it.", "The remaining notes are on the crystal's structure and ground state.", "Without a U, r²SCAN can turn an insulating sulfide or selenide with moments into a metal, as r²SCAN did GaV₄S₈ in our tests, though most such metals had no gap in HSE06 either.", "r²SCAN can give a metal moments that are too large, or that the real one lacks, and can choose the wrong order."], "caution": "Some of these results are doubtful; see the notes after them.", "structure": {"cell": {"a": 7.056, "c": 34.474}, "sites": [["Cu", "3a", 0, 0, 0], ["Cu", "3a", 0, 0, 0.1246], ["Cu", "3a", 0, 0, 0.5004], ["In", "3a", 0, 0, 0.6254], ["Cr", "3a", 0, 0, 0.3149], ["Cr", "3a", 0, 0, 0.8112], ["Cr", "9b", 0.1635, 0.8365, 0.3978], ["Cr", "9b", 0.1636, 0.8364, 0.8929], ["S", "3a", 0, 0, 0.1902], ["S", "3a", 0, 0, 0.4347], ["S", "3a", 0, 0, 0.696], ["S", "3a", 0, 0, 0.9324], ["S", "9b", 0.1472, 0.8528, 0.2677], ["S", "9b", 0.1574, 0.8426, 0.7697], ["S", "9b", 0.1773, 0.8227, 0.0228], ["S", "9b", 0.1771, 0.8229, 0.5209]], "relaxed_in": "r²SCAN", "starting_structure": "a guess, made by putting other elements into another crystal's structure, and relaxing or resizing it with learned potentials"}, "values": {"sites": {"Cu1": {"Vzz_1e21_V_per_m2": -1.62, "asymmetry": 0.0, "Vzz_axis": "along c (towards a neighbouring S)", "isotope": "63Cu", "quadrupole_coupling_size_MHz": 8.63, "highest_NQR_line_MHz": 4.31}, "Cu2": {"Vzz_1e21_V_per_m2": 1.42, "asymmetry": 0.0, "Vzz_axis": "along c (towards a neighbouring S)", "isotope": "63Cu", "quadrupole_coupling_size_MHz": 7.53, "highest_NQR_line_MHz": 3.77}, "Cu3": {"Vzz_1e21_V_per_m2": 1.42, "asymmetry": 0.0, "Vzz_axis": "along c (towards a neighbouring S)", "isotope": "63Cu", "quadrupole_coupling_size_MHz": 7.57, "highest_NQR_line_MHz": 3.78}, "In": {"Vzz_1e21_V_per_m2": -0.16, "asymmetry": 0.0, "isotope": "115In", "quadrupole_coupling_size_MHz": 2.99, "highest_NQR_line_MHz": 0.499}, "Cr1": {"Vzz_1e21_V_per_m2": -1.07, "asymmetry": 0.0, "isotope": "53Cr", "quadrupole_coupling_size_MHz": 3.89, "highest_NQR_line_MHz": 1.95}, "Cr2": {"Vzz_1e21_V_per_m2": -0.14, "asymmetry": 0.0, "isotope": "53Cr", "quadrupole_coupling_size_MHz": 0.511, "highest_NQR_line_MHz": 0.256}, "Cr3": {"Vzz_1e21_V_per_m2": -0.84, "asymmetry": 0.52, "isotope": "53Cr", "quadrupole_coupling_size_MHz": 3.04, "highest_NQR_line_MHz": 1.59}, "Cr4": {"Vzz_1e21_V_per_m2": -0.93, "asymmetry": 0.25, "isotope": "53Cr", "quadrupole_coupling_size_MHz": 3.36, "highest_NQR_line_MHz": 1.7}, "S1": {"Vzz_1e21_V_per_m2": 2.58, "asymmetry": 0.0, "isotope": "33S", "quadrupole_coupling_size_MHz": 4.33, "highest_NQR_line_MHz": 2.17}, "S2": {"Vzz_1e21_V_per_m2": 1.49, "asymmetry": 0.0, "isotope": "33S", "quadrupole_coupling_size_MHz": 2.51, "highest_NQR_line_MHz": 1.25}, "S3": {"Vzz_1e21_V_per_m2": 6.54, "asymmetry": 0.0, "isotope": "33S", "quadrupole_coupling_size_MHz": 11.0, "highest_NQR_line_MHz": 5.49}, "S4": {"Vzz_1e21_V_per_m2": 1.42, "asymmetry": 0.0, "isotope": "33S", "quadrupole_coupling_size_MHz": 2.37, "highest_NQR_line_MHz": 1.19}, "S5": {"Vzz_1e21_V_per_m2": 6.34, "asymmetry": 0.08, "isotope": "33S", "quadrupole_coupling_size_MHz": 10.6, "highest_NQR_line_MHz": 5.33}, "S6": {"Vzz_1e21_V_per_m2": 1.31, "asymmetry": 0.68, "isotope": "33S", "quadrupole_coupling_size_MHz": 2.19, "highest_NQR_line_MHz": 1.18}, "S7": {"Vzz_1e21_V_per_m2": 1.32, "asymmetry": 0.81, "isotope": "33S", "quadrupole_coupling_size_MHz": 2.22, "highest_NQR_line_MHz": 1.23}, "S8": {"Vzz_1e21_V_per_m2": 1.28, "asymmetry": 0.86, "isotope": "33S", "quadrupole_coupling_size_MHz": 2.14, "highest_NQR_line_MHz": 1.19}}}, "ground_state": {"method": "r²SCAN", "program": "dft", "energy_above_hull_meV_per_atom": 5, "magnetic_order": "ferromagnetic"}, "notes_on_the_results": {"notes": ["By Löwdin's projections, Cu1's d orbitals hold 9.70 electrons, and dxy + dx²−y² − (dxz + dyz)/2 − dz² is −0.04, with z along the axis of Vzz; Cu2's d orbitals hold 9.65 electrons, and dxy + dx²−y² − (dxz + dyz)/2 − dz² is +0.03, with z along the axis of Vzz; Cu3's d orbitals hold 9.68 electrons, and dxy + dx²−y² − (dxz + dyz)/2 − dz² is +0.03, with z along the axis of Vzz. These counts move charge from anions to cations, so they compare only between sites with like neighbours, and to about 0.03 electron. A positive imbalance makes Vzz more positive, but uneven p orbitals, which aren't counted, often outweigh it.", "At In, Cr1, Cr2, Cr3, Cr4, S1, S2, S3, S4, S5, S6, S7 and S8, a coarser mesh of k-points may change the gradient by up to a quarter, or by 0.04 × 10²¹ V/m² where it is small.", "Where the asymmetry is near 1, Vzz's sign and axis say little.", "The remaining notes are on the crystal's structure and ground state.", "The ground state's Fermi level lies about 0.3 eV below a gap of about 0.3 eV, with 2 holes between them for every 28 atoms."]}, "run_times": {"this_property": ["r²SCAN single point with electric field gradients, 2 runs (28 atoms, spin-polarised): 89 s (108 k-points) and 3.9 min (242 k-points) on 16 vCPUs (AMD EPYC).", "r²SCAN single point (28 atoms, 196 k-points, spin-polarised): 3.4 min on 16 vCPUs (AMD EPYC).", "Together these used 2.3 vCPU-hours."]}}